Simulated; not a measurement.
{"formula": "CoMoO3(SeO3)·H2O", "space_group": "P-1", "property": "magnetic ordering temperature, exchange couplings and magnons", "method": {"name": "r²SCAN+U (U = 2.3 eV on Co and 2.7 eV on Mo) fit to collinear orders' energies, with a classical Monte Carlo", "program": "The DFT code and UppASD 6.0.2", "known_error": "On oxides and fluorides with a U it was mostly too low, and came within a quarter of the measured ordering temperature for 7 of 9 in our first test but only 1 of 11 in a second, where it gave 0.1 to 2 times the measured one, and it was far too high for a ferromagnetic iodide."}, "notes": ["These values belong to the calculated collinear order, which may well not be the real one, and another order would have others.", "The couplings are from the energies of collinear orders, with the relaxed crystal held. 22 runs were made, in cells of up to 48 atoms. The k-meshes have 20 to 40 points.", "The model leaves out anisotropy, which can hold a collinear order against a small gain.", "The Curie–Weiss temperature is much rougher than an ordering temperature, and can have the wrong sign where couplings compete.", "A coupling's neighbours are the number of such pairs that an atom of its first site has, on average.", "With the same couplings, quantum spins S would have mean-field and Curie–Weiss temperatures (S + 1)/S times as large as these classical ones.", "With a U the couplings and magnons may still be too strong. Classical spins order too low, which can hide that in the temperature.", "An element's sites are numbered as they come in the structure.", "The remaining notes are on the crystal's structure and ground state.", "In our tests on oxides, the gap in r²SCAN with a U missed measured ones by 0.5 eV on average, and was about as often too wide as too narrow.", "r²SCAN+U can choose the wrong magnetic order, or give one to a crystal that really has none."], "caution": "Some of these results are doubtful; see the notes after them.", "structure": {"cell": {"a": 4.973, "b": 6.622, "c": 8.876, "alpha": 91.04, "beta": 97.75, "gamma": 110.07}, "sites": [["Co", "1a", 0, 0, 0], ["Co", "1h", 0.5, 0.5, 0.5], ["Mo", "2i", 0.2056, 0.9052, 0.6056], ["H", "2i", 0.3839, 0.3644, 0.1365], ["H", "2i", 0.4624, 0.7411, 0.9809], ["Se", "2i", 0.1405, 0.6885, 0.2415], ["O", "2i", 0.1459, 0.9583, 0.7864], ["O", "2i", 0.1636, 0.1897, 0.5103], ["O", "2i", 0.2153, 0.7839, 0.0735], ["O", "2i", 0.2687, 0.6619, 0.6048], ["O", "2i", 0.3341, 0.5261, 0.2776], ["O", "2i", 0.3677, 0.9145, 0.3712], ["O", "2i", 0.3571, 0.256, 0.0541]], "relaxed_in": "r²SCAN+U (U = 2.3 eV on Co and 2.7 eV on Mo)", "starting_structure": "a measured one from the Crystallography Open Database"}, "values": {"neel_temperature_K": null, "mean_field_temperature_K": null, "curie_weiss_temperature_K": -13, "model_keeps_the_order": false, "magnon_bandwidth_meV": null, "mean_spins_with_what_they_induce_μB": {"Co1": 3.0, "Co2": 3.0}, "chief_couplings": [{"pair": "Co1–Co1", "distance_Å": 4.97, "neighbours": 2, "spins": "parallel", "J_meV": -0.07}, {"pair": "Co1–Co1", "distance_Å": 6.62, "neighbours": 2, "spins": "opposed", "J_meV": 0.0}, {"pair": "Co1–Co1", "distance_Å": 6.78, "neighbours": 2, "spins": "opposed", "J_meV": -0.04}, {"pair": "Co2–Co2", "distance_Å": 4.97, "neighbours": 2, "spins": "parallel", "J_meV": 0.1}, {"pair": "Co2–Co2", "distance_Å": 6.62, "neighbours": 2, "spins": "opposed", "J_meV": -0.21}, {"pair": "Co2–Co2", "distance_Å": 6.78, "neighbours": 2, "spins": "opposed", "J_meV": -0.94}, {"pair": "Co2–Co2", "distance_Å": 8.88, "neighbours": 2, "spins": "opposed", "J_meV": -0.01}, {"pair": "Co1–Co2", "distance_Å": 5.26, "neighbours": 2, "spins": "parallel", "J_meV": 0.1}, {"pair": "Co1–Co2", "distance_Å": 5.89, "neighbours": 2, "spins": "opposed", "J_meV": 0.0}, {"pair": "Co1–Co2", "distance_Å": 6.33, "neighbours": 2, "spins": "opposed", "J_meV": -0.92}, {"pair": "Co1–Co2", "distance_Å": 6.7, "neighbours": 2, "spins": "parallel", "J_meV": -0.28}]}, "ground_state": {"method": "r²SCAN+U", "program": "dft", "energy_above_hull_meV_per_atom": 0, "magnetic_order": "antiferromagnetic"}, "notes_on_the_results": {"notes": ["They are fitted to E = −Σ J e·e over pairs of unit vectors, so a positive J favours parallel spins. There are 12 couplings, out to 8.9 Å, which take in those of longer bonds. Of the couplings, 1 is too small to tell from none, and taken as none. The fit has no separate term for one bond within that reach. The fit misses the energies by 0.00 meV per spin, where those energies span 3.1 meV per spin.", "All of one atom's couplings add up to: Co1 +1.43, Co2 +4.00 meV. In such a sum each counts as positive where it favours this order. In the model, parallel spins lie 3.1 meV per spin above this order, with the structure held.", "Cooled in UppASD, the model ends in a spiral or canted state, 0.36 meV per spin below this order. That gain is 20.9% of the cooled state's energy. In that state the Co2–Co2 pairs at 6.62 Å that are opposed in this order have a mean cosine of −0.33, and the Co1–Co2 pairs at 6.70 Å that are parallel in this order have a mean cosine of −0.86.", "In a classical Monte Carlo (UppASD) the cooled state orders at 8.8 K, against 14 K in mean field. Since that state isn't the collinear order that was calculated, neither of its temperatures is given as a value."]}, "run_times": {"this_property": ["r²SCAN+U single point, 22 runs (spin-polarised): from 12 s (24 atoms, 40 k-points) to 75 s (48 atoms, 24 k-points) on 16 vCPUs (AMD EPYC), summing to 11 min.", "UppASD, classical Heisenberg Monte Carlo temperature scan with the model's ground state (4 spins and 30 couplings per cell, supercells of some thousands of spins): 35 s on 16 vCPUs (AMD EPYC).", "Together these used 3.1 vCPU-hours."]}}